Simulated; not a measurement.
{"material": "amorphous Zr₄₅Sc₂₉Ta₁₉Mg₇ oxide", "nominal_atomic_percent": {"Mg": 2.43, "O": 65.28, "Sc": 10.07, "Ta": 6.6, "Zr": 15.62}, "how_its_cells_were_made": "The learned potential PET-MAD-S 1.6 cooled 6 melts of about 100 atoms (starting temperature 3900 to 4300 K) at 86 to 95 K/ps, with its pressure corrected to DFT's, to 45% of their starting temperature, and then to 300 K in a few ps. VASP, in r²SCAN+rVV10 without spin, then relaxed each glass's atoms and volume at 0 K. Springs kept the hot anions from pairing. So fast a quench leaves more disorder than a real glass has, and the composition may really crystallise or unmix.", "cell": "Number 5 of 6. One cell's values scatter about the glass's.", "atoms_in_the_cell": {"Mg": 2, "O": 68, "Sc": 11, "Ta": 7, "Zr": 16}, "structure": {"method": "A learned potential's quench, last relaxed in r²SCAN+rVV10 by our DFT code.", "cubic_cell_side_angstrom": 10.8, "positions_angstrom": {"Mg": [[3.12, 6.86, 7.77], [6.93, 0.24, 4.27]], "O": [[7.62, 5.5, 7.62], [8.5, 0.93, 0.99], [4.37, 0.27, 6.89], [0.79, 10.31, 7.0], [3.38, 3.53, 0.8], [4.34, 9.48, 4.39], [9.57, 2.82, 1.97], [9.84, 6.59, 3.44], [6.75, 9.76, 5.87], [6.64, 6.79, 3.06], [9.9, 3.64, 7.77], [0.39, 1.63, 3.67], [8.97, 10.73, 7.29], [9.54, 5.91, 9.45], [9.64, 9.62, 10.38], [5.39, 5.25, 8.85], [3.43, 0.79, 0.52], [3.36, 3.94, 3.64], [6.17, 0.28, 8.81], [10.48, 9.79, 2.18], [9.99, 9.01, 5.46], [4.26, 7.0, 4.01], [4.62, 8.97, 0.9], [5.12, 1.3, 4.08], [7.78, 7.41, 5.42], [9.74, 1.88, 5.7], [4.69, 6.29, 1.22], [9.54, 1.45, 9.29], [6.94, 1.72, 6.24], [9.79, 8.3, 7.97], [2.73, 8.68, 7.26], [4.17, 9.51, 9.27], [1.87, 7.24, 5.29], [8.1, 4.6, 2.74], [2.4, 2.03, 5.77], [1.52, 9.53, 9.58], [1.48, 6.73, 2.93], [5.22, 7.58, 6.68], [8.93, 4.56, 5.25], [7.29, 8.59, 8.19], [0.49, 3.65, 10.55], [4.84, 3.16, 6.51], [6.25, 5.04, 4.9], [7.06, 9.51, 0.26], [2.05, 8.98, 1.79], [0.8, 7.14, 0.22], [1.45, 1.23, 8.8], [2.49, 4.22, 9.16], [6.1, 4.12, 0.25], [1.45, 4.4, 5.64], [0.44, 4.18, 3.47], [1.68, 10.1, 4.3], [5.67, 3.55, 2.73], [8.48, 3.54, 10.66], [6.83, 9.43, 2.83], [3.67, 5.38, 6.77], [10.39, 6.57, 5.87], [7.11, 6.76, 10.53], [1.01, 6.4, 7.96], [8.82, 10.74, 3.69], [4.06, 2.17, 8.93], [5.94, 1.4, 1.16], [3.04, 6.69, 9.81], [2.74, 1.44, 3.14], [8.76, 8.03, 1.44], [7.01, 2.91, 8.5], [7.6, 2.21, 3.68], [0.75, 1.23, 0.63]], "Sc": [[8.57, 8.06, 9.81], [2.85, 3.72, 7.12], [5.82, 8.15, 4.59], [1.42, 0.13, 2.26], [2.78, 8.3, 3.76], [4.27, 2.18, 2.07], [5.64, 5.59, 6.84], [2.62, 10.54, 8.06], [3.5, 0.36, 4.88], [10.62, 0.1, 5.05], [4.8, 5.42, 3.06]], "Ta": [[1.86, 2.96, 4.2], [8.41, 8.95, 6.58], [8.11, 5.9, 4.06], [0.71, 5.88, 4.49], [9.97, 2.32, 0.22], [5.56, 1.87, 7.84], [8.53, 10.05, 1.88]], "Zr": [[5.99, 2.97, 4.75], [0.78, 8.23, 6.72], [6.31, 7.82, 1.29], [7.37, 4.92, 9.63], [7.31, 2.93, 1.56], [2.78, 8.5, 10.72], [9.58, 5.48, 7.37], [5.42, 9.34, 7.58], [9.48, 2.94, 3.97], [0.9, 5.58, 9.76], [10.56, 10.52, 8.9], [8.71, 2.03, 7.44], [4.28, 5.0, 10.49], [2.29, 2.29, 10.28], [5.36, 10.68, 10.74], [10.8, 7.81, 1.9]]}}, "density": {"method": "The volume that VASP's r²SCAN+rVV10 gave after the learned potential's quench.", "known_error": "It was 4% from the measured density (root mean square) in 45 oxide glasses and dense films.", "g_per_cm3": 5.74}, "thermal_conductivity": {"method": "Calculated by the harmonic theory of Allen and Feldman, in r²SCAN+rVV10 without spin, by our plane-wave PAW DFT code. That relaxed the cell's atoms again at its volume, to 0.003 eV/Å, and found its force constants by perturbation theory, at 500 eV and Γ. They were interpolated to 4×4×4 wavevectors, with the long-ranged forces of the Born charges. A mode's diffusivity sums its couplings to the others by the heat flux, and we gave that sum's delta function a Gaussian's standard deviation of 1.1 meV, which is four spacings of the lower half of the modes. The modes have Bose–Einstein statistics, and the structure is frozen at every temperature. Anharmonicity, the long free paths of sound waves, any electrons' heat and a film's interfaces are left out.", "known_error": "It usually reads low, and it failed its check on films. For about 55 bulk oxide glasses at room temperature, it gave a median 0.8 of the measured value, and 0.65 to 1.1 for eight in ten. About a quarter of those were measured as diffusivities, which we multiplied by our own heat capacities. For 19 oxide and nitride films the median was 0.8 too, but that range was 0.5 to 1.6, and it predicted the changes between one laboratory's films no better than assuming none. In–Zn and In–Ga–Zn oxides read 0.45 to 0.75, and no oxide of Hf or Zr could be checked. Other temperatures are nearly unchecked, and the cold values can be much lower still, as Si₃N₄'s was at 100 K.", "at_300_k_w_per_m_k": 1.06, "along_x_y_and_z_at_300_k_w_per_m_k": [1.06, 1.11, 0.996], "by_temperature_w_per_m_k": {"100 K": 0.492, "150 K": 0.712, "200 K": 0.869, "250 K": 0.979, "300 K": 1.06, "400 K": 1.15, "500 K": 1.2, "600 K": 1.23}}, "dielectric_response": {"method": "Perturbation theory in r²SCAN+rVV10 by our DFT code, on a shifted 2×2×2 mesh, with the ions' part from the harmonic modes at Γ. One soft mode can dominate that part in a cell.", "known_error": "These weren't themselves checked against measurements. In 356 oxide cells both constants were a median 2% above those of a method in VASP, whose static constant erred by about 25% against measured oxides. That one was 1.6 to 1.8 times too high for five of nine films with much La or Zr, and only 0.4 to 0.6 of the four highest measured constants, those of Nb₂O₅, SrTa₂O₆, LaLuO₃ and a bismuth borate.", "electronic_dielectric_constant": 4.59, "static_dielectric_constant": 24.1, "mean_born_charges_e": {"Mg": 2.23, "O": -2.53, "Sc": 3.9, "Ta": 6.03, "Zr": 5.14}}, "run_times": ["r²SCAN+rVV10 relaxation, perturbation theory with a field and Allen–Feldman sums in our DFT code (104 atoms): 600 s on 16 vCPUs (AMD EPYC)."]}